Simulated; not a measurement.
{"fragment": "AlHCl2", "formula": "AlHCl2", "face": "Ir(111)", "about": "Part of a network of reactions for the thermal atomic layer deposition of Ir on itself. The slab was cut from the crystal at rev-vdW-DF2's lattice (a = 3.859 Å), and is 11.1 Å thick, with its lowest 67% of atoms held. In rev-vdW-DF2's tests of this slab with Cl, CO and an adatom, a finer k-mesh than the energies' moved an energy of adsorption by up to 0.02 eV (1.0%), a wider cell (where the site was the same) by 0.05 eV (2.3%), and more held layers by 0.06 eV (2.9%), where the percentages are of those energies' mean size.", "method": "Plane-wave PAW DFT. rev-vdW-DF2 made the structures and vibrations, from starts that learned potentials proposed, and r²SCAN+rVV10, optB88-vdW and RPBE are single points on those structures. optB88-vdW is close kin to rev-vdW-DF2, so their agreement shows little, and RPBE has no dispersion, so it binds large fragments too weakly. A star marks what is adsorbed. Each fragment is alone in its cell on a clean face, where a film that grows is crowded and rough. Energies are electronic, with no zero-point energy unless they say so. The slab is Ir96, with its lowest 64 atoms held, in a cell of 1.03 nm² by 27.5 Å, with a dipole correction. Its k-mesh is 2×2 shifted for structures and 3×3 shifted for energies, which are extrapolated from a Gaussian smearing of 0.2 eV. Each energy had a search for lower electronic states. rev-vdW-DF2's also tested for a magnet, and the other methods have spin only where it found one. Free molecules and solids were relaxed in rev-vdW-DF2 too, in cells and meshes of their own, and each method has one cutoff for them and the slab. Atoms count as bonded within 1.22 times the sum of their covalent radii plus 0.1 Å, and hollows of different stacking aren't told apart. Wavenumbers are with the slab held still, so by the reduced mass the stretch of a bond to one of its atoms is too low, by up to about half where that atom is much the lighter.", "search": "The learned potential PET-MAD relaxed 112 starts, which were made by docking it at random sites. It then tried 64 changes to the lowest. Another learned potential relaxed 144 more starts. DFT relaxed 4 of the proposed structures.", "known_errors": ["Against 9 binding energies of H, O and small molecules on Ru, Rh and Ir, derived from measurements, the mean absolute error was 0.33 eV (29% of the mean size) in rev-vdW-DF2, 0.49 (43%) in r²SCAN+rVV10, 0.33 (29%) in optB88-vdW and 0.29 (25%) in RPBE. In rev-vdW-DF2, all of them were too strong. RPBE's error is mostly that of NH₃ and two alkanes, which it binds too weakly or not at all. In rev-vdW-DF2, 7 differences between them of over 0.2 eV (0.61 on average) were 25% off, and 100% had the right sign. So rev-vdW-DF2 missed our pass mark (0.2 eV and 25%, with differences under 50% off and 85% right in sign). Trends between faces are barely tested. No measured case had a halogen, a precursor or a large ligand, or was on Mo or a compound.", "In all 26 whole reactions that were checked against tabulated enthalpies (of metal halides, carbonyls and RuO₄), all four methods put the way from the gaseous precursor to the film too far uphill, by a mean 1.6 to 1.9 eV a molecule (47% to 57% of the mean size). Their spread doesn't show this error, and how it's shared among the steps is unknown.", "A random 75 early fragments were searched again, about three times as hard and from another seed. In rev-vdW-DF2 that found a state over 0.1 eV lower (3% of a mean formation energy) in 6 of them, by at most 0.8 eV. The larger ones among them had had about 50 to 65 starts on PET-MAD, where later ones have 112."], "first_starts_that_became_something_else_on_PET-MAD": {"AlCl2* + H*": 90, "AlHCl* + Cl*": 2, "AlCl* + Cl* + H*": 1}, "adsorption_energy_eV": {"reaction": "AlHCl2(g) → AlHCl2*", "rev-vdW-DF2": -3.09, "r²SCAN+rVV10": -3.62, "optB88-vdW": -3.0, "RPBE": -2.15, "range": "1.47 eV, 50% of their mean size (0.62 eV without RPBE)", "signs": "agree"}, "formation_energy_eV": {"reaction": "Al(solid) + 2 HCl(g) → AlHCl2* + 0.5 H2(g)", "rev-vdW-DF2": -4.75, "r²SCAN+rVV10": -5.29, "optB88-vdW": -4.91, "RPBE": -3.77, "range": "1.52 eV, 32% of their mean size (0.54 eV without RPBE)", "signs": "agree"}, "desorption": {"about": "Whole, by detailed balance with an ideal gas, assuming that every collision sticks with no barrier, on 15 sites a nm². It may react sooner. The adsorbate's atoms vibrate harmonically on a rigid slab, with imaginary modes and those under 50 cm⁻¹ raised to that, which understates the entropy of what is loosely bound.", "°C": [200, 300, 400], "rev-vdW-DF2_zero_point_change_on_adsorbing_eV": 0.04, "free_energy_of_adsorption_at_10_Pa_eV": {"rev-vdW-DF2": [-1.78, -1.52, -1.27], "r²SCAN+rVV10": [-2.31, -2.05, -1.79], "optB88-vdW": [-1.69, -1.43, -1.18], "RPBE": [-0.84, -0.59, -0.33]}, "log10_rate_constant_per_s": {"rev-vdW-DF2": [-15.0, -9.5, -5.6], "r²SCAN+rVV10": [-20.7, -14.1, -9.6], "optB88-vdW": [-14.1, -8.7, -5.0], "RPBE": [-5.1, -1.3, 1.4], "range": [15.6, 12.8, 11.0], "range_without_RPBE": [6.6, 5.4, 4.6]}}, "in_rev-vdW-DF2": {"bonded": "Al to 3 Ir; Cl to 1 Ir; H to 1 Ir", "bonds_to_the_slab_Å": {"Al1–Ir(s)": [2.45, 2.53, 3.02], "Cl2–Ir(s)": [2.5], "H4–Ir(s)": [1.63]}, "own_bonds_Å": {"Al1–Cl2": 2.25, "Al1–Cl3": 2.1}, "bader_charge_e": 0.65, "bader_charges_e": {"Al1": 2.23, "Cl2": -0.61, "Cl3": -0.79, "H4": -0.18}, "work_function_eV": {"clean": 5.75, "with_it": 5.93}, "d_band_centre_of_the_bonded_atoms_when_clean_eV": -2.13, "largest_move_of_a_slab_atom_Å": 0.15, "wavenumbers_cm-1": "49 55 85 98 182 192 228 361 414 544 645 2000", "poses_and_their_eV_above_it_on_the_structures_mesh": [["Al to 3 Ir; Cl to 1 Ir; H to 1 Ir", 0.0], ["Al to 3 Ir; Cl to 1 Ir; H to 1 Ir", 0.02], ["Al to 1 Ir; Cl to 1 Ir (×2)", 1.15]], "structure_Å": "Al1 0.00 0.00 2.11; Cl2 -1.86 -1.19 2.57; Cl3 0.93 0.64 3.89; H4 1.20 -1.60 1.71; Ir(s) 0.96 -1.25 0.14; Ir(s) -0.47 1.21 0.03; Ir(s) -1.86 -1.22 0.08"}, "notes_on_the_results": {"doubts": ["It is 1.15 eV higher in rev-vdW-DF2 in the lowest pose found with no bond past the usual limit."]}, "run_times": ["a search for a fragment's poses with the learned potential PET-MAD (100 atoms): 499 s on 16 vCPUs (AMD EPYC).", "relaxations with a learned potential, and not DFT (100 atoms): 25 s on one shared H100.", "rev-vdW-DF2 relaxation of a slab, 5 runs (96 to 100 atoms): 58 to 295 s each on 16 vCPUs (AMD EPYC, Intel Xeon).", "rev-vdW-DF2 single point on a slab, with a search for lower electronic states, 3 runs (96 to 100 atoms): 30 to 692 s each on 16 vCPUs (AMD EPYC).", "r²SCAN+rVV10 single point on a slab, with a search for lower electronic states, 2 runs (96 to 100 atoms): 206 to 412 s each on 16 vCPUs (AMD EPYC).", "optB88-vdW single point on a slab, with a search for lower electronic states, 2 runs (96 to 100 atoms): 52 to 68 s each on 16 vCPUs (AMD EPYC).", "RPBE single point on a slab, with a search for lower electronic states, 2 runs (96 to 100 atoms): 39 to 218 s each on 16 vCPUs (AMD EPYC, Intel Xeon).", "rev-vdW-DF2 force constants of an adsorbate by finite differences in the DFT code (100 atoms): 599 s on 16 vCPUs (AMD EPYC)."]}